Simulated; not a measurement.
{"formula": "Er2CdS4", "space_group": "Fd-3m", "property": "relaxed structure and ground state", "method": {"name": "MS2", "program": "VASP 6.6.1", "in_general": "The crystal is relaxed with density functional theory in VASP, a plane-wave PAW code, using MS2, a meta-GGA functional, with spin. DFT starts from a learned potential's guess (PET-MAD or PET-OMat) where that lies near the starting structure, and from the starting structure too where the guess goes far. A few collinear magnetic orders are tried wherever a moment survives, and the relaxation keeps the starting symmetry unless such an order lowers it. All this is at 0 K, for perfectly ordered crystals, without zero-point energy, spin–orbit coupling, a Hubbard U or long-range dispersion forces. VASP gives the energies, forces and stresses, and our own optimiser moves the atoms and the cell, with the stress corrected for the finite cutoff. In our tests, runs on one structure settled in states up to 0.17 eV per atom apart, and volumes were up to 8% too small.", "caveats": ["Holding 4f in the core can leave false steps in formation energy against La and Lu, which keep it in the valence. We haven't measured them in MS2. A frozen 4f shell overstates the lanthanides' contraction. In our r²SCAN tests against measured cells, insulators' volumes were typically 2% too large with Pr or Nd and 1 to 2% too small with Dy to Tm, against 0.5% too large with Y, La or Lu.", "Our PAW files hold the 4f electrons of Er in the core, as those of a trivalent ion, so its 4f moments and levels are left out unless a method treats that shell by name."]}, "notes": ["Er is calculated as trivalent, with its 4f electrons held in the core, so their moment and levels are left out.", "Holding 4f in the core can leave false steps in formation energy against La and Lu, which keep it in the valence. We haven't measured them in MS2. A frozen 4f shell overstates the lanthanides' contraction. In our r²SCAN tests against measured cells, insulators' volumes were typically 2% too large with Pr or Nd and 1 to 2% too small with Dy to Tm, against 0.5% too large with Y, La or Lu."], "structure": {"origin_choice": 2, "cell": {"a": 11.12}, "sites": [["Er", "16c", 0, 0, 0], ["Cd", "8b", 0.375, 0.375, 0.375], ["S", "32e", 0.2424, 0.2424, 0.2424]], "relaxed_in": "MS2", "starting_structure": "a measured one from the Crystallography Open Database", "before_relaxation": {"space_group": "Fd-3m", "origin_choice": 2, "cell": {"a": 11.1}, "sites": [["Er", "16c", 0, 0, 0], ["Cd", "8b", 0.375, 0.375, 0.375], ["S", "32e", 0.2409, 0.2409, 0.2409]]}}, "values": {"volume_Å3_per_atom": 24.55, "density_g_per_cm3": 5.56, "formation_energy_eV_per_atom": -1.774, "band_gap_eV": 1.44, "least_direct_gap_eV": 1.44, "magnetic_order_without_4f_moments": "none"}, "measured": ["Measured at an unlisted temperature: a = 11.100 Å (Tomas et al., Materials Research Bulletin 13, 857, 1978; COD 1525393). The relaxed volume is 0.5% larger. In the measured cell, the relaxed fractional coordinates put every atom within 0.03 Å of its measured place."], "notes_on_the_results": {"notes": ["Relaxed Er₂CdS₄: space group Fd-3m, 14 atoms in the primitive cell, 24.55 Å³ per atom, 5.56 g/cm³", "Neighbours: Er has 6 S at 2.70 Å [ErS₆ octahedron, angles 86 to 94°]. Cd has 4 S at 2.55 Å [CdS₄ tetrahedron]. S has 1 Cd at 2.55 Å and 3 Er at 2.70 Å. The shortest Er–Er distance is 3.93 Å.", "Formation energy: −1.774 eV per atom, from hcp Er (space group P6_3/mmc), hcp Cd (space group P6_3/mmc) and orthorhombic S₈ (space group Fddd).", "Magnetism: no moments survive from a start with parallel spins. Er's 4f moment is left out, since its 4f electrons are held in the core.", "Band gap (MS2): 1.44 eV, direct, at Γ."]}, "run_times": {"this_calculation": ["VASP, MS2 single point, 2 runs (14 atoms): 2.1 min (4×4×4 k-mesh) and 2.9 min (16 k-points, spin-polarised, light settings) on 4 vCPUs (AMD EPYC).", "The learned potential PET-OMat, finite-difference Hessian to precondition DFT's relaxation (14 atoms): 22 s on 4 vCPUs (AMD EPYC).", "VASP, MS2 relaxation (14 atoms, 16 k-points, 3 steps): 3.5 min on 16 vCPUs (AMD EPYC).", "VASP, MS2 single point with band energies (14 atoms, 3×3×3 k-mesh, bands at 22 k-points): 5.0 min on 4 vCPUs (AMD EPYC).", "Together these used 98 vCPU-minutes."]}}